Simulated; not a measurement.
{"formula": "GeS2", "space_group": "I4_1/acd", "property": "point defect", "of": {"defect": "F on S's site", "site": ["S", "16d", 0, 0.25, 0.0137]}, "method": {"name": "HSE06 supercell at one k-point, with the atoms held where r²SCAN+rVV10 left them after a search in PBEsol, and corrected for its size", "program": "VASP 6.6.1, with our DFT code for the band gap and the permittivities, and pydefect 0.10.1 for the correction", "known_error": "Twenty donors' levels were 0.13 eV from measured ones on average, but the eight deeper than 0.1 eV were 0.3 off and the worst 1.2."}, "notes": ["Only the nearest neighbours are listed, so longer bonds may be left out.", "The remaining notes are on the crystal's structure and ground state.", "The gap in r²SCAN+rVV10 is typically 20 to 30% too narrow, by our tests."], "caution": "Some of these results are doubtful; see the notes after them.", "structure": {"origin_choice": 2, "cell": {"a": 11.046, "c": 18.837}, "sites": [["Ge", "32g", 0.0943, 0.1247, 0.3109], ["S", "16d", 0, 0.25, 0.0137], ["S", "16e", 0.2125, 0, 0.25], ["S", "32g", 0.0307, 0.0136, 0.8759]], "relaxed_in": "r²SCAN+rVV10", "starting_structure": "a calculated one from the Materials Project"}, "values": {"host_band_gap_eV": 3.36, "stable_charges": [1, 0, -1], "transition_levels": [{"charges": "+1/0", "above_valence_band_eV": 1.79, "below_conduction_band_eV": 1.56}, {"charges": "0/-1", "above_valence_band_eV": 2.0, "below_conduction_band_eV": 1.36}]}, "ground_state": {"method": "r²SCAN+rVV10", "program": "our DFT code", "energy_above_hull_meV_per_atom": 0, "magnetic_order": "none"}, "notes_on_the_results": {"notes": ["Charges from +1 to −1 were calculated, in a supercell of 48 atoms whose images lie 11.0 Å apart. There, at one mean-value k-point, away from Γ, VASP relaxed twelve defect structures with PBEsol, and then, with r²SCAN+rVV10, the best at each charge that the defect held. A relaxation stops, often at its first step in the second functional, once it is predicted to gain under 4 meV more in the first or 8 meV in the second, and that gain is counted. One that runs out of steps may have up to 50 meV left. The size correction (after Kumagai and Oba) uses a static permittivity of 6.4 to 6.8 by axis. Of three sites it is on the one that is lowest at a charge of +1, by 0.00 and 0.23 eV in PBEsol. Its other charges were started only there, and on another site its levels may differ.", "VASP then ran HSE06 on three of the defect's structures and on the perfect cell, with the atoms held. Those are the states that were stable in r²SCAN or might become so, and the hybrid hasn't tested any other charge. The valence-band top is the perfect cell's highest level, moved by r²SCAN's step from its k-point to the true top, and the gap of 3.4 eV is HSE06's by our DFT code.", "As the Fermi level rises through the gap, the defect's charge goes from +1 to 0, then −1. (+1/0) lies 1.79 eV above the valence-band top and 1.56 eV below the conduction-band bottom. (0/−1) lies 2.00 eV above the valence-band top and 1.36 eV below the conduction-band bottom.", "Counting from the valence-band top, the study from r²SCAN+rVV10's energies, in the same gap, has (+1/0) at 1.64 eV; (0/−1) at 2.02 eV.", "At a charge of +1, it has 2 Ge at 2.00 Å, where S had 2 Ge at 2.23 Å, and lies 0.8 Å off the site. At a charge of 0, with one unpaired electron and 61% of the atoms' spin on one Ge and one S, it has 1 Ge at 1.80 Å, where S had 2 Ge at 2.23 Å (of which 1 Ge is now 2.59 Å away), and lies 0.7 Å off the site. At a charge of −1, it has 1 Ge at 1.82 Å, where S had 2 Ge at 2.23 Å (of which 1 Ge is now 2.95 Å away), and lies 0.9 Å off the site.", "The charge 0 is stable by only 0.10 eV, which is within this method's error, so it may not be stable at all. HSE06 often makes so wide a gap too narrow, by a few tenths of an eV or, in the widest, by over 2 eV, so levels may lie further from one edge or both than is given, and one just inside the true gap may be missed.", "Another form of this crystal is 2 meV per atom lower, so this one may be unstable to a distortion that this supercell can't hold."]}, "run_times": {"this_property": ["Our DFT code, r²SCAN single point (48 atoms, 2×2×2 k-mesh): 22 s on 4 vCPUs (AMD EPYC).", "Our DFT code, r²SCAN single point (48 atoms, 32 k-points): 20 s on 16 vCPUs (AMD EPYC).", "Our DFT code, r²SCAN single point with band energies, 4 runs (48 atoms): from 15 s (16 k-points, bands at 4 k-points) to 40 s (2×2×2 k-mesh, bands at 31 k-points) on 16 vCPUs (AMD EPYC), summing to 99 s.", "Our DFT code, HSE06 single point with band energies (48 atoms, 9 k-points, bands at 2 k-points): 3.8 min on 32 vCPUs (AMD EPYC).", "Our DFT code, r²SCAN DFPT Γ-point phonons, permittivity and Born charges with their ground state (48 atoms, 16 k-points, further k-points of its own for the field's response): 4.5 min on 16 vCPUs (AMD EPYC).", "pydefect, finite-size charge corrections, 13 runs: 2 to 3 s each on 4 vCPUs, summing to 30 s.", "Its runs, timed or not, include those on the perfect crystal, and the semilocal search for the defect's structures."]}}